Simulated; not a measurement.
{"capacitor": "A film of polar (Pca2₁) ZrO₂ (001), 8 cation planes thick, at the polar bulk's lattice, between B-ended ZrB₂(0001) electrodes", "model": "It's a periodic stack at 0 K, which starts as one domain with abrupt, coherent interfaces, though the search may move their outermost anions. One slab of the electrode joins the film's top to the next image's bottom, which shorts the capacitor. The cell's area is 80.0 Å², each plane has 6 of the film's cations, and the electrodes are strained onto it. Unless a change is named, the film starts stoichiometric, with each face ending in half of a plane of O, one for each outermost cation. Polarisation is counted from the cubic fluorite's, with every O kept between its two planes of cations.", "method": "Plane-wave PAW DFT in VASP 6.6.1 at 520 eV, with 2 irreducible k-points, Gaussian smearing of 0.15 eV and no spin. For each face the learned potential PET-MAD proposed structures, from a basin-hopping search of the registry and the outermost atoms' places, at one orientation of the electrode. Where it found several low ones, they were ranked by three DFT steps each, in a film of 6 cation planes whose middle was held as in the bulk. The whole stack's atoms and its third cell vector were then relaxed in r²SCAN+rVV10, with PET-MAD proposing the steps. Every other method is a single point on that structure. A barrier is the distance from the Fermi level to the film's band edge, extrapolated to its outermost cations along the straight line of the electrostatic potential at its middle's atoms, whose slope is the field. In a polar (001) fluorite that line is fitted with a tail from each face, which falls to 31% a plane, so its field is the one that the middle would have without the faces' distortions. r²SCAN+rVV10's edges are those of a crystal that repeats the film's middle, on a Γ-centred mesh and without spin–orbit coupling. Each other method's edges are those, moved by its difference from r²SCAN+rVV10 in the bulk. r²SCAN+rVV10, PBEsol, LDA and RPBE, whose gaps are too small, are each self-consistent in the whole stack, as is TASK, whose gap is wider. The values with HSE06's edges keep r²SCAN+rVV10's potential and Fermi level in the stack. The polarisation is the Berry phase of the crystal that repeats the middle, and the displacement field adds the electrons' response to the film's field, by PBEsol's optical permittivity. A layer's offset is null where it lacks a fifth or more of the bulk's anions. A contact is a pair within 1.2 times the sum of its covalent radii, and isn't a bond where anions lie between two metals.", "known_errors": "These ideal interfaces miss our marks against measured ones, which are rough, oxidised and full of defects. Our 52 barriers with HSE06's edges are a mean of 0.6 eV (28%) off, counting three that we couldn't calculate as wholly wrong, and their changes between electrodes 0.47 eV (94%), with 71% of signs right. In GaN the Fermi level always came out too near the valence band, by up to 1.2 eV. In our own tests, HSE06 in the whole stack differed from its edges alone by a mean of 0.15 eV, and by up to 0.7 (25%). An electrode twice as thick moved two stacks' barriers by up to 0.07 eV (3%), and Quantum ESPRESSO matched VASP's PBEsol barriers to a mean of 0.01 eV (under 1%). The barriers' changes on switching also miss our mark. Eight are a mean of 0.7 eV (130%) from measured ones, which is worse than guessing no change. SrRuO₃'s screening length on BaTiO₃ is 2.1 and 3.4 times two measured ones. An electrode twice as thick moved two stacks' changes by 0.05 eV (14 and 10%). Faces of nearly the same energy can have very different barriers, and the search can miss a lower one. Between HfO₂, Hf₀.₅Zr₀.₅O₂ and ZrO₂ on one electrode, beyond the usual shift between those films, 30% of the barriers differed by over 0.25 eV (14% of their mean), and the worst by 2.5 eV, which can reverse the change on switching. So such a difference may come from the face that was found, and not from the film or electrode.", "the_film's_bulk": {"lattice": "stress-free", "atoms_in_its_cell": 12, "that_cell's_r²SCAN+rVV10_edges_A": [5.269, 5.059, 5.081], "angles_deg": [90.0, 90.0, 90.0], "gaps_eV": {"r²SCAN+rVV10": 4.39, "PBEsol": 3.83, "LDA": 3.79, "RPBE": 3.93, "TASK": 5.1, "HSE06": 5.53}, "the_polar_phase's_r²SCAN+rVV10_polarisation_across_the_film_uC_per_cm2": 54.3, "its_PBEsol_optical_permittivity": 5.43}, "the_electrodes": {"crystal": "AlB₂-type ZrB₂", "face": "B-ended ZrB₂(0001)", "r²SCAN+rVV10_bulk_a_b_c_A": [3.165, 3.165, 3.546], "principal_strains_to_fit_the_film_percent": [-3.9, -4.1], "atomic_planes": 7, "atoms_in_its_first_plane": {"B": 20}}, "on_switching": {"about": "The downward state is the upward one inverted. Each polarity has its own lowest interfaces, so these include any change in their bonding or registry, which a real electrode may not follow. The effective screening length is ε₀ times the barrier's change over the displacement field's, and is negative where that bonding outweighs the imperfect screening.", "either_electrode": {"electron_barrier_with_the_polarisation_pointing_away_less_towards_it_eV": {"the_methods_agree_in_sign": "yes"}}}, "polarised_upwards": {"outcome": "It stays polar, with 112% of the bulk's polarisation across its middle.", "between_the_outermost_cation_planes_A": 17.59, "barriers_at_the_bottom_and_top_eV": {"HSE06's edges on r²SCAN+rVV10's line-up": {"for_electrons": [2.0, 2.49], "for_holes": [3.59, 3.1]}, "r²SCAN+rVV10": {"for_electrons": [1.6, 2.08], "for_holes": [2.86, 2.38]}, "PBEsol": {"for_electrons": [1.36, 1.82], "for_holes": [2.53, 2.07]}, "LDA": {"for_electrons": [1.32, 1.78], "for_holes": [2.53, 2.07]}, "RPBE": {"for_electrons": [1.41, 1.89], "for_holes": [2.58, 2.1]}, "TASK": {"for_electrons": [1.93, 2.46], "for_holes": [3.23, 2.7]}, "PBEsol_on_a_finer_k-mesh": {"for_electrons": [1.38, 1.85], "for_holes": [2.51, 2.04]}}, "r²SCAN+rVV10_in_the_middle": {"upward_polarisation_of_its_structure_at_no_field_uC_per_cm2": 60.9, "upward_displacement_field_uC_per_cm2": 62.2, "strain_across_the_film_percent": -0.6}, "r²SCAN+rVV10_cation_planes_from_the_bottom": {"height_A": [0.0, 2.52, 5.07, 7.6, 10.13, 12.64, 15.14, 17.59], "cations'_offset_above_their_layer's_anions_A": [null, 0.3, 0.32, 0.32, 0.33, 0.34, 0.34, null], "that_offset_in_the_bulk_A": [0.29, 0.29, 0.29, 0.29, 0.29, 0.29, 0.29, 0.29], "states_at_the_Fermi_level_per_eV_and_cation": [0.041, 0.0016, 9.6e-05, 1e-05, 1.9e-05, 0.00021, 0.0026, 0.057], "nearest_phase_of_each_pair_of_neighbouring_layers": ["polar upwards", "polar upwards", "polar upwards", "polar upwards", "polar upwards", "polar upwards", "polar upwards, but distorted"], "cations'_mean_Bader_charge_e": [2.54, 2.68, 2.68, 2.68, 2.68, 2.68, 2.67, 2.46]}, "r²SCAN+rVV10_interfaces": {"bottom": {"outermost_cations_to_the_electrode's_first_plane_A": 2.43, "that_plane's_buckling_A": 0.33, "outermost_non-metals'_heights_beyond_those_cations_A": {"O": [1.14, 1.14, 1.18, 1.22, 1.24, 1.32]}, "contacts_from_the_film_to_the_electrode": [{"pair": "O–B", "per_nm2": 15.0, "shortest_and_mean_A": [1.48, 1.52]}, {"pair": "Zr–B", "per_nm2": 25.0, "shortest_and_mean_A": [2.44, 2.82]}, {"pair": "Zr–Zr", "per_nm2": 1.3, "shortest_and_mean_A": [4.17, 4.17]}], "Bader_charge_of_the_electrode's_nearer_half_e_per_nm2": 5.06, "outermost_non-metals'_mean_Bader_charges_e": {"O": -1.58}, "search": "PET-MAD relaxed 192 structures, and DFT tried 4. In J/m² over the chosen one they had 0.01, 0.00, 0.00, 0.01 in r²SCAN+rVV10, roughly, and -0.06, 0.00, 0.02, 0.07 on PET-MAD."}, "top": {"outermost_cations_to_the_electrode's_first_plane_A": 2.27, "that_plane's_buckling_A": 0.49, "outermost_non-metals'_heights_beyond_those_cations_A": {"O": [-0.49, -0.49, 0.53, 0.57, 0.63, 1.12]}, "contacts_from_the_film_to_the_electrode": [{"pair": "O–B", "per_nm2": 6.3, "shortest_and_mean_A": [1.47, 1.51]}, {"pair": "Zr–B", "per_nm2": 27.5, "shortest_and_mean_A": [2.45, 2.68]}, {"pair": "Zr–Zr", "per_nm2": 3.8, "shortest_and_mean_A": [3.67, 3.83]}], "the_film_is_reconstructed_here": "Its atoms under the outermost cations lie up to 1.0 Å from the bulk's sites.", "Bader_charge_of_the_electrode's_nearer_half_e_per_nm2": -0.62, "outermost_non-metals'_mean_Bader_charges_e": {"O": -1.39}, "search": "PET-MAD relaxed 192 structures, and DFT tried 4. In J/m² over the chosen one they had 0.11, 0.00, 0.14, 0.02 in r²SCAN+rVV10, roughly, and -0.00, 0.00, 0.01, 0.01 on PET-MAD."}}, "r²SCAN+rVV10_structure": {"formula": "O96Zr78B80", "cell_A": [[5.269, 0.0, 0.0], [0.0, 15.177, 0.0], [0.718, 6.567, 33.137]], "only_these_atoms_are_printed": "those from 0.7 Å inside the outermost cations' planes to 3.7 Å outside", "atoms_x_y_z_A": "B 2.88 2.79 -2.56; B 1.14 11.82 -2.51; B 0.20 10.38 -2.51; B 3.72 1.26 -2.50; B 0.23 1.23 -2.49; B 1.11 14.86 -2.49; B 2.87 14.90 -2.48; B 2.81 11.86 -2.47; B 0.23 13.31 -2.46; B 1.15 2.74 -2.44; B 3.73 13.34 -2.43; B 3.68 7.25 -2.43; B 2.87 8.78 -2.42; B 1.06 8.90 -2.42; B 1.09 5.80 -2.39; B 0.21 4.28 -2.39; B 3.70 4.25 -2.37; B 2.81 5.76 -2.36; B 3.73 10.38 -2.32; B 0.14 7.26 -2.24; O 4.60 1.30 -1.32; O 0.74 14.04 -1.24; O 3.35 14.23 -1.22; O 0.75 3.41 -1.18; O 0.66 8.21 -1.14; O 3.21 9.54 -1.14; Zr 2.53 7.61 -0.11; Zr 5.18 5.09 -0.10; Zr 5.12 10.03 -0.05; Zr 2.52 2.65 -0.02; Zr 2.43 12.70 0.03; Zr 5.02 15.17 0.25; O 0.74 11.72 0.65; O 4.59 0.84 17.10; Zr 2.49 10.43 17.11; O 1.95 1.72 17.11; Zr 5.09 7.44 17.37; Zr 2.78 15.17 17.61; Zr 0.14 2.56 17.72; Zr 0.05 12.78 17.83; Zr 2.72 4.80 17.91; O 4.47 10.90 18.13; O 1.48 6.46 18.17; O 1.98 12.06 18.23; O 2.63 9.20 18.71; B 1.76 6.31 19.66; B 4.47 10.87 19.66; B 1.85 12.33 19.72; B 3.57 3.22 19.77; B 4.47 4.73 19.77; B 3.64 6.27 19.78; B 1.79 3.21 19.80; B 4.42 13.94 19.83; B 0.91 13.95 19.85; B 3.57 9.25 19.85; B 4.48 7.75 19.88; B 1.80 0.24 19.90; B 4.43 1.72 19.90; B 0.92 4.68 19.90; B 1.75 9.30 19.90; B 0.91 1.71 19.92; B 3.53 0.25 19.93; B 3.61 12.44 20.03; B 0.87 7.80 20.04; B 0.94 10.83 20.15"}}, "run_times": ["r²SCAN+rVV10 relaxation of the film's bulk crystal in VASP (12 atoms): 608 s on 32 vCPUs (AMD EPYC).", "r²SCAN+rVV10, PBEsol, LDA, RPBE, TASK band edges of the film's bulk crystal in VASP (12 atoms): 92 s on 32 vCPUs (AMD EPYC).", "HSE06 band edges of the film's bulk crystal in VASP (12 atoms): 2,387 s on 32 vCPUs (AMD EPYC).", "r²SCAN+rVV10 Berry phases and PBEsol optical permittivity of the film's bulk crystal in VASP (12 atoms): 736 s on 32 vCPUs (AMD EPYC).", "r²SCAN+rVV10 relaxation of an electrode's bulk crystal in VASP (3 atoms): 338 s on 16 vCPUs (AMD EPYC).", "search for an interface's structure with the learned potential PET-MAD, 2 runs (182 atoms): 937 to 983 s each on 32 vCPUs (Intel Xeon).", "first relaxation of a capacitor with the learned potential PET-MAD, 8 runs (218 to 254 atoms): 16 to 55 s each on 8 vCPUs (AMD EPYC, Intel Xeon).", "r²SCAN+rVV10 relaxation of a capacitor in VASP, with steps from PET-MAD, 8 runs (218 to 254 atoms): 2,178 to 6,545 s each on 32 vCPUs (AMD EPYC, Intel Xeon).", "r²SCAN+rVV10 single point of a capacitor in VASP, with Bader charges by critic2 (254 atoms): 1,976 s on 32 vCPUs (AMD EPYC).", "PBEsol, LDA, RPBE single points of a capacitor in VASP (254 atoms): 1,684 s on 32 vCPUs (Intel Xeon).", "PBEsol single point of a capacitor in VASP (254 atoms): 1,305 s on 32 vCPUs (AMD EPYC).", "r²SCAN+rVV10 single point of a capacitor with spin in VASP (254 atoms): 2,926 s on 32 vCPUs (AMD EPYC).", "TASK single point of a capacitor in VASP (254 atoms): 1,866 s on 32 vCPUs (AMD EPYC).", "r²SCAN+rVV10 band edges and Berry phase of a crystal that repeats the film's middle in VASP (12 atoms): 104 s on 32 vCPUs (AMD EPYC)."]}